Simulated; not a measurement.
{"formula": "La2RuPN", "space_group": "P4/nmm", "property": "orbital make-up of the electronic states", "method": {"name": "r²SCAN, with Löwdin's projections of the states", "program": "our DFT code", "known_error": "In our tests on 61 crystals, our DFT code and VASP agreed within 0.05 eV on a centre and 1 point on a share nine times in ten, but another choice of orbitals often changes a share by 10 to 60% of itself, and typically moves a centre by 0.1 eV, or by 0.3 for an early metal's d and 0.7 for a metal's p."}, "notes": ["Our DFT code projects the states on free atoms' orbitals, made orthogonal by Löwdin's method, and our own script averages over energy, so counts and shares are approximate.", "A shell's centre is the mean energy of the middle 80% of its filled states, over all its element's atoms, and its marks are the means around their 10% and 90% points. Its count includes its share of the bonds, so a formally empty shell has one too.", "What a shell has below the lowest energy that is counted, as in the 2s bands of N, O and F, is left out, so its count can be short.", "Energies are from the Fermi level, and states are counted down to −12 eV. A shell may have gaps between its marks, so its centre is a mean and needn't be a level. Weight in a distant band can pull a mark far out, and the centre too.", "Densities of states are of both spins, and are converged to about 5%, except beside narrow peaks and in dips. Those at the Fermi level are averaged over about 0.1 eV, so beside a steep edge they take in its tail.", "The rest of the states lies in shells that aren't named, such as most elements' outer s, or in no orbital, as between the atoms. Most metals' empty p shells aren't projected on, so their neighbours' counts and shares take in part of that weight.", "The d shell of La is wide enough to take in part of the neighbours' states, so its weight in the filled states and at the Fermi level can be too high.", "The f shell of La is empty in the free atom, so its count is mixed in from other states, and its weight in the filled states and at the Fermi level depends much on the projection."], "structure": {"origin_choice": 2, "cell": {"a": 3.98, "c": 12.577}, "sites": [["La", "2c", 0.25, 0.25, 0.1978], ["La", "2c", 0.25, 0.25, 0.5923], ["Ru", "2a", 0.75, 0.25, 0], ["P", "2c", 0.25, 0.25, 0.9016], ["N", "2c", 0.25, 0.25, 0.4068]], "relaxed_in": "r²SCAN", "starting_structure": "a calculated one from the Alexandria database"}, "values": {"filled_shells": {"La 5d": {"electrons_per_atom": 1.9, "centre_eV": -2.28, "lower_mark_eV": -5.3, "upper_mark_eV": -0.3}, "La 4f": {"electrons_per_atom": 0.2, "centre_eV": -2.21, "lower_mark_eV": -4.2, "upper_mark_eV": -0.3}, "Ru 4d": {"electrons_per_atom": 7.4, "centre_eV": -2.92, "lower_mark_eV": -6.0, "upper_mark_eV": -0.8}, "P 3p": {"electrons_per_atom": 3.4, "centre_eV": -4.47, "lower_mark_eV": -5.9, "upper_mark_eV": -1.8}, "N 2p": {"electrons_per_atom": 4.0, "centre_eV": -2.76, "lower_mark_eV": -3.5, "upper_mark_eV": -2.1}}, "states_at_the_fermi_level_per_eV_per_atom": 0.6, "mean_states_per_eV_per_atom_in_ranges_from_the_fermi_level": {"−1.5 to 0 eV": 0.51, "−0.3 to 0 eV": 0.5, "0 to 0.3 eV": 0.48, "0 to 1.5 eV": 0.57}, "shares_at_the_fermi_level_percent": {"La 5d": 57, "Ru 4d": 16, "P 3p": 7, "La 4f": 5, "N 2p": 4, "the rest": 11}, "states_at_the_fermi_level_per_eV_per_atom_of_its_element": {"La 5d": 0.85, "La 4f": 0.076, "Ru 4d": 0.47, "P 3p": 0.21, "N 2p": 0.13}}, "ground_state": {"method": "r²SCAN", "program": "our DFT code", "energy_above_hull_meV_per_atom": 108, "magnetic_order": "none"}, "notes_on_the_results": {"notes": ["Within 1.5 eV of the Fermi level the density of states, per eV and atom and averaged over about 0.1 eV, is highest (1.13) at +1.20 eV. It stays above half of that from +0.68 to +1.38 eV. Within 1.5 eV of the Fermi level it is lowest (0.29) at −0.75 eV."]}, "run_times": {"this_property": ["Our DFT code, r²SCAN single point with density of states (10 atoms, 243 k-points, 1,734-point k-mesh for the density of states): 14 s on 16 vCPUs (AMD EPYC)."]}}